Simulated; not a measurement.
{"material": "Si/Si₀.₃₄₃₇₅Ge₀.₆₅₆₂₅ on Si₀.₇₈₁₂₅Ge₀.₂₁₈₇₅(001)", "family": "junctions of silicon, germanium and tin", "design": {"substrate": "Si0.78125Ge0.21875", "face": "001", "first": "Si", "second": "Si0.34375Ge0.65625"}, "junction": "Si/Si₀.₃₄₃₇₅Ge₀.₆₅₆₂₅ on Si₀.₇₈₁₂₅Ge₀.₂₁₈₇₅(001)", "substrate": "Si0.78125Ge0.21875", "face": "001", "method": "VASP. Each layer is strained to the substrate's lattice and relaxed in r²SCAN+rVV10. Its band edges are HSE06's, plus the shift that spin–orbit coupling gives the valence edge in r²SCAN. A superlattice of the two, relaxed in r²SCAN, lines them up. An alloy's conduction edge is the centre of its lowest unfolded valley. Its valence edge comes from the centre of its cell's three top levels, split again by the standard three-band formula, with its parents' calculated splitting under this strain and the cell's own strength of spin–orbit coupling.", "check_against_measurements": {"summary": "Against 19 measured junctions on (001), the barrier for holes missed by 0.10 eV on average, which passed narrowly. Most were measured by only one laboratory each, 17 have pure silicon as one side, and only three differ in tin, by up to 10%. The four barriers for electrons all join silicon to alloys with at most 35% germanium, so those in germanium-rich or tin alloys are unchecked, as are junctions of germanium with its tin alloys, the (110) face and the gaps.", "properties": {"barrier for holes": {"bar": "met", "least_change_taken_as_resolved": "0.2 eV"}, "barrier for electrons": {"bar": "missed, with only four measured junctions against the six needed, though those were 0.05 eV off on average", "least_change_taken_as_resolved": "0.2 eV"}}}, "limits": "The atoms are at rest and the interfaces abrupt. Each layer is taken as coherent and uniform, whether or not it could be grown so. This method's gaps are mostly too small, by up to about 0.3 eV in cubic III–V compounds, 0.5 in cubic II–VI ones and 0.9 in ZnO, so it can close a narrow gap that is really open. Against the centre of the top levels in cells of 256 atoms, in r²SCAN without spin–orbit coupling, an alloy's valence edge was mostly within 0.04 eV, but up to 0.12 too low in alloys of very unlike anions, whose highest, partly localised level lay up to 0.18 above it. The small cell also mixes the valleys, so the conduction edge can lie 0.3 eV above the cell's lowest level, and is then uncertain by about 0.1.", "definition": "A barrier is the step in energy that a carrier meets in passing from the first layer into the second, as the mean of the superlattice's two interfaces. For electrons it is the second layer's conduction edge less the first's, and for holes the first layer's valence edge less the second's.", "barriers_eV": {"HSE06": {"electrons": 0.374, "holes": -0.51}, "HSE06 with spin–orbit coupling": {"electrons": 0.374, "holes": -0.577}}, "alignment_as_calculated": "of type II, with electrons in the first layer and holes in the second, whose edges lie 0.40 eV apart", "first_layer": {"material": "Si", "cell": "four atoms", "unstrained_a_by_Vegards_law_A": 5.432, "mean_strain_in_plane_percent": 0.88, "strain_along_growth_axis_percent": -0.69, "mean_tensile_stress_in_plane_GPa": 1.6, "mean_bond_lengths_A": {"Si–Si": 2.361}, "band_gap_eV": {"HSE06": 0.983, "HSE06 with spin–orbit coupling": 0.979}, "HSE06_valleys_above_conduction_edge_eV": {"Δ": [0.15, 0.15, 0.0], "X": [0.29, 0.29, 0.16], "L": [1.12, 1.12, 1.12, 1.12], "Γ": [2.22]}, "r2SCAN_splitting_of_top_two_valence_bands_eV": 0.104, "structure_before_relaxing": {"cell_A": [[3.875, 0.0, 0.0], [0.0, 3.875, 0.0], [0.0, 0.0, 5.387]], "symbols": ["Si", "Si", "Si", "Si"], "positions_A": [[0.0, 0.0, 0.673], [1.937, 0.0, 2.02], [1.937, 1.937, 3.367], [0.0, 1.937, 4.714]]}, "structure_after_relaxing": {"cell_A": [[3.875, 0.0, 0.0], [0.0, 3.875, 0.0], [0.0, 0.0, 5.395]], "symbols": ["Si", "Si", "Si", "Si"], "positions_A": [[-0.0, 0.0, 0.674], [1.937, -0.0, 2.023], [1.937, 1.937, 3.372], [0.0, 1.937, 4.72]]}}, "second_layer": {"material": "Si0.34375Ge0.65625", "cell": "one special quasirandom structure of 32 atoms", "unstrained_a_by_Vegards_law_A": 5.575, "mean_strain_in_plane_percent": -1.7, "strain_along_growth_axis_percent": 1.04, "mean_tensile_stress_in_plane_GPa": -2.6, "mean_bond_lengths_A": {"Ge–Ge": 2.421, "Si–Ge": 2.384, "Si–Si": 2.347}, "band_gap_eV": {"HSE06": 0.848, "HSE06 with spin–orbit coupling": 0.776}, "HSE06_valleys_above_conduction_edge_eV": {"Δ": [0.0, 0.0, 0.23], "X": [0.15, 0.12, 0.33], "L": [0.4, 0.38, 0.36, 0.38], "Γ": [1.3]}, "splitting_of_top_two_valence_bands_from_its_parents_under_this_strain_eV": 0.098, "small_cells_own_highest_level_above_the_valence_edge_eV": -0.001, "structure_before_relaxing": {"cell_A": [[7.75, 0.0, 0.0], [0.0, 7.75, 0.0], [0.0, 0.0, 11.332]], "symbols": ["Ge", "Ge", "Ge", "Si", "Si", "Ge", "Ge", "Ge", "Ge", "Ge", "Si", "Ge", "Si", "Si", "Si", "Ge", "Ge", "Ge", "Ge", "Ge", "Si", "Si", "Ge", "Ge", "Ge", "Si", "Si", "Ge", "Ge", "Ge", "Si", "Ge"], "positions_A": [[0.0, 0.0, 0.708], [1.937, 0.0, 2.125], [1.937, 1.937, 3.541], [0.0, 1.937, 4.958], [0.0, 0.0, 6.374], [1.937, 0.0, 7.79], [1.937, 1.937, 9.207], [0.0, 1.937, 10.623], [0.0, 3.875, 0.708], [1.937, 3.875, 2.125], [1.937, 5.812, 3.541], [0.0, 5.812, 4.958], [0.0, 3.875, 6.374], [1.937, 3.875, 7.79], [1.937, 5.812, 9.207], [0.0, 5.812, 10.623], [3.875, 0.0, 0.708], [5.812, 0.0, 2.125], [5.812, 1.937, 3.541], [3.875, 1.937, 4.958], [3.875, 0.0, 6.374], [5.812, 0.0, 7.79], [5.812, 1.937, 9.207], [3.875, 1.937, 10.623], [3.875, 3.875, 0.708], [5.812, 3.875, 2.125], [5.812, 5.812, 3.541], [3.875, 5.812, 4.958], [3.875, 3.875, 6.374], [5.812, 3.875, 7.79], [5.812, 5.812, 9.207], [3.875, 5.812, 10.623]]}, "structure_after_relaxing": {"cell_A": [[7.75, 0.0, 0.0], [0.0, 7.75, 0.0], [0.0, 0.0, 11.266]], "symbols": ["Ge", "Ge", "Ge", "Si", "Si", "Ge", "Ge", "Ge", "Ge", "Ge", "Si", "Ge", "Si", "Si", "Si", "Ge", "Ge", "Ge", "Ge", "Ge", "Si", "Si", "Ge", "Ge", "Ge", "Si", "Si", "Ge", "Ge", "Ge", "Si", "Ge"], "positions_A": [[0.004, -0.016, 0.699], [1.93, -0.027, 2.141], [1.908, 1.93, 3.567], [-0.005, 1.94, 4.989], [-0.027, 0.008, 6.33], [1.934, -0.027, 7.711], [1.933, 1.964, 9.12], [-0.004, 1.938, 10.563], [-0.03, 3.893, 0.72], [1.934, 3.901, 2.145], [1.934, 5.818, 3.544], [-0.003, 5.809, 4.933], [0.023, 3.866, 6.336], [1.908, 3.902, 7.733], [1.929, 5.789, 9.116], [-0.004, 5.813, 10.506], [3.87, -0.012, 0.703], [5.819, -0.026, 2.14], [5.843, 1.965, 3.544], [3.88, 1.915, 4.969], [3.903, -0.017, 6.351], [5.817, -0.028, 7.712], [5.815, 1.906, 9.115], [3.878, 1.943, 10.557], [3.905, 3.889, 0.726], [5.816, 3.901, 2.144], [5.817, 5.788, 3.523], [3.88, 5.834, 4.911], [3.85, 3.891, 6.359], [5.843, 3.901, 7.735], [5.82, 5.839, 9.112], [3.877, 5.808, 10.5]]}}, "superlattice_before_relaxing": {"cell_A": [[7.75, 0.0, 0.0], [0.0, 7.75, 0.0], [0.0, 0.0, 33.083]], "symbols": ["Si", "Si", "Si", "Si", "Si", "Si", "Si", "Si", "Si", "Si", "Si", "Si", "Si", "Si", "Si", "Si", "Si", "Si", "Si", "Si", "Si", "Si", "Si", "Si", "Si", "Si", "Si", "Si", "Si", "Si", "Si", "Si", "Si", "Si", "Si", "Si", "Si", "Si", "Si", "Si", "Si", "Si", "Si", "Si", "Si", "Si", "Si", "Si", "Ge", "Ge", "Ge", "Si", "Si", "Ge", "Ge", "Ge", "Ge", "Ge", "Si", "Ge", "Si", "Si", "Si", "Ge", "Ge", "Ge", "Ge", "Ge", "Si", "Si", "Ge", "Ge", "Ge", "Si", "Si", "Ge", "Ge", "Ge", "Si", "Ge", "Ge", "Ge", "Ge", "Si", "Ge", "Ge", "Si", "Ge", "Ge", "Ge", "Ge", "Ge", "Ge", "Si", "Si", "Ge"], "positions_A": [[0.0, 0.0, 0.674], [1.937, 0.0, 2.023], [1.937, 1.937, 3.372], [0.0, 1.937, 4.72], [0.0, 0.0, 6.069], [1.937, 0.0, 7.418], [1.937, 1.937, 8.766], [0.0, 1.937, 10.115], [0.0, 0.0, 11.464], [1.937, 0.0, 12.812], [1.937, 1.937, 14.161], [0.0, 1.937, 15.51], [0.0, 3.875, 0.674], [1.937, 3.875, 2.023], [1.937, 5.812, 3.372], [0.0, 5.812, 4.72], [0.0, 3.875, 6.069], [1.937, 3.875, 7.418], [1.937, 5.812, 8.766], [0.0, 5.812, 10.115], [0.0, 3.875, 11.464], [1.937, 3.875, 12.812], [1.937, 5.812, 14.161], [0.0, 5.812, 15.51], [3.875, 0.0, 0.674], [5.812, 0.0, 2.023], [5.812, 1.937, 3.372], [3.875, 1.937, 4.72], [3.875, 0.0, 6.069], [5.812, 0.0, 7.418], [5.812, 1.937, 8.766], [3.875, 1.937, 10.115], [3.875, 0.0, 11.464], [5.812, 0.0, 12.812], [5.812, 1.937, 14.161], [3.875, 1.937, 15.51], [3.875, 3.875, 0.674], [5.812, 3.875, 2.023], [5.812, 5.812, 3.372], [3.875, 5.812, 4.72], [3.875, 3.875, 6.069], [5.812, 3.875, 7.418], [5.812, 5.812, 8.766], [3.875, 5.812, 10.115], [3.875, 3.875, 11.464], [5.812, 3.875, 12.812], [5.812, 5.812, 14.161], [3.875, 5.812, 15.51], [0.004, 7.734, 16.883], [1.93, 7.723, 18.325], [1.908, 1.93, 19.751], [7.745, 1.94, 21.172], [7.723, 0.008, 22.514], [1.934, 7.723, 23.895], [1.933, 1.964, 25.304], [7.746, 1.938, 26.747], [7.72, 3.893, 16.904], [1.934, 3.901, 18.329], [1.934, 5.818, 19.728], [7.747, 5.809, 21.117], [0.023, 3.866, 22.52], [1.908, 3.902, 23.917], [1.929, 5.789, 25.3], [7.746, 5.813, 26.69], [3.87, 7.738, 16.887], [5.819, 7.724, 18.323], [5.843, 1.965, 19.728], [3.88, 1.915, 21.153], [3.903, 7.733, 22.534], [5.817, 7.722, 23.896], [5.815, 1.906, 25.299], [3.878, 1.943, 26.741], [3.905, 3.889, 16.909], [5.816, 3.901, 18.328], [5.817, 5.788, 19.707], [3.88, 5.834, 21.095], [3.85, 3.891, 22.543], [5.843, 3.901, 23.919], [5.82, 5.839, 25.296], [3.877, 5.808, 26.684], [0.004, 7.734, 28.148], [1.93, 7.723, 29.591], [1.908, 1.93, 31.017], [7.745, 1.94, 32.438], [7.72, 3.893, 28.17], [1.934, 3.901, 29.595], [1.934, 5.818, 30.994], [7.747, 5.809, 32.383], [3.87, 7.738, 28.153], [5.819, 7.724, 29.589], [5.843, 1.965, 30.994], [3.88, 1.915, 32.419], [3.905, 3.889, 28.175], [5.816, 3.901, 29.594], [5.817, 5.788, 30.973], [3.88, 5.834, 32.361]]}, "superlattice_after_relaxing": {"cell_A": [[7.75, 0.0, 0.0], [0.0, 7.75, 0.0], [0.0, 0.0, 33.083]], "symbols": ["Si", "Si", "Si", "Si", "Si", "Si", "Si", "Si", "Si", "Si", "Si", "Si", "Si", "Si", "Si", "Si", "Si", "Si", "Si", "Si", "Si", "Si", "Si", "Si", "Si", "Si", "Si", "Si", "Si", "Si", "Si", "Si", "Si", "Si", "Si", "Si", "Si", "Si", "Si", "Si", "Si", "Si", "Si", "Si", "Si", "Si", "Si", "Si", "Ge", "Ge", "Ge", "Si", "Si", "Ge", "Ge", "Ge", "Ge", "Ge", "Si", "Ge", "Si", "Si", "Si", "Ge", "Ge", "Ge", "Ge", "Ge", "Si", "Si", "Ge", "Ge", "Ge", "Si", "Si", "Ge", "Ge", "Ge", "Si", "Ge", "Ge", "Ge", "Ge", "Si", "Ge", "Ge", "Si", "Ge", "Ge", "Ge", "Ge", "Ge", "Ge", "Si", "Si", "Ge"], "positions_A": [[-0.007, 0.015, 0.682], [1.932, -0.002, 2.032], [1.937, 1.936, 3.382], [0.001, 1.936, 4.73], [0.0, 0.001, 6.078], [1.938, 0.0, 7.423], [1.937, 1.937, 8.768], [0.001, 1.937, 10.115], [0.002, 0.001, 11.465], [1.939, 0.002, 12.817], [1.939, 1.945, 14.163], [-0.004, 1.946, 15.497], [-0.001, 3.859, 0.693], [1.934, 3.876, 2.041], [1.934, 5.814, 3.385], [0.001, 5.813, 4.734], [0.001, 3.874, 6.077], [1.938, 3.875, 7.422], [1.937, 5.813, 8.768], [0.001, 5.813, 10.116], [0.0, 3.875, 11.461], [1.939, 3.873, 12.805], [1.941, 5.806, 14.155], [-0.004, 5.805, 15.482], [3.881, -0.009, 0.704], [5.817, -0.002, 2.043], [5.813, 1.937, 3.385], [3.874, 1.937, 4.729], [3.875, -0.0, 6.076], [5.812, 0.0, 7.422], [5.812, 1.937, 8.769], [3.874, 1.937, 10.114], [3.873, 0.001, 11.463], [5.811, 0.002, 12.806], [5.811, 1.939, 14.154], [3.88, 1.944, 15.502], [3.875, 3.883, 0.713], [5.815, 3.877, 2.043], [5.816, 5.812, 3.389], [3.874, 5.813, 4.728], [3.874, 3.875, 6.075], [5.812, 3.875, 7.422], [5.812, 5.813, 8.769], [3.874, 5.813, 10.115], [3.875, 3.874, 11.458], [5.811, 3.873, 12.804], [5.809, 5.811, 14.146], [3.88, 5.807, 15.497], [-0.002, 7.744, 16.861], [1.927, 7.73, 18.317], [1.906, 1.928, 19.756], [7.746, 1.94, 21.176], [7.722, 0.006, 22.511], [1.934, 7.722, 23.89], [1.933, 1.964, 25.298], [7.746, 1.937, 26.743], [7.725, 3.882, 16.897], [1.934, 3.894, 18.335], [1.933, 5.821, 19.72], [7.747, 5.809, 21.111], [0.024, 3.868, 22.517], [1.907, 3.903, 23.912], [1.928, 5.789, 25.293], [7.746, 5.814, 26.683], [3.878, 7.75, 16.881], [5.823, 7.731, 18.325], [5.846, 1.966, 19.733], [3.881, 1.913, 21.154], [3.904, 7.731, 22.532], [5.818, 7.721, 23.89], [5.816, 1.905, 25.293], [3.878, 1.942, 26.736], [3.901, 3.877, 16.908], [5.818, 3.894, 18.325], [5.819, 5.787, 19.698], [3.88, 5.835, 21.087], [3.849, 3.892, 22.539], [5.844, 3.902, 23.914], [5.82, 5.841, 25.289], [3.877, 5.809, 26.675], [0.005, 7.732, 28.149], [1.934, 7.72, 29.596], [1.91, 1.941, 31.008], [7.744, 1.942, 32.417], [7.718, 3.894, 28.164], [1.935, 3.904, 29.583], [1.938, 5.808, 30.995], [7.745, 5.807, 32.377], [3.869, 7.736, 28.147], [5.815, 7.722, 29.585], [5.839, 1.965, 30.983], [3.88, 1.941, 32.419], [3.907, 3.891, 28.168], [5.815, 3.904, 29.59], [5.812, 5.789, 30.972], [3.88, 5.808, 32.378]]}, "run_times": ["r²SCAN+rVV10 relaxation of a strained layer in VASP, 2 runs (4 to 32 atoms): 92 to 2,101 s each on 16 vCPUs (AMD EPYC, Intel Xeon).", "r²SCAN and HSE06 levels of a strained layer in VASP, 2 runs (4 to 32 atoms): 25 to 2,556 s each on 16 vCPUs (AMD EPYC, Intel Xeon).", "r²SCAN levels of a strained layer, without and with spin–orbit coupling, in VASP, 2 runs (4 to 32 atoms): 25 to 952 s each on 16 vCPUs (AMD EPYC).", "r²SCAN relaxation of the superlattice in VASP (96 atoms): 384 s on 60 vCPUs (Intel Xeon)."]}